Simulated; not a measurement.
{"formula": "Ni6IrPt", "space_group": "P4/mmm", "property": "magnetic ordering temperature, exchange couplings and magnons", "method": {"name": "r²SCAN linear response, with a classical Monte Carlo", "program": "The DFT code and UppASD 6.0.2"}, "notes": ["The spins are turned slightly, with all the electrons free to relax, and the energy is mapped on E = −Σ J e·e over pairs of unit vectors, so a positive J favours parallel spins.", "The Curie–Weiss temperature is much rougher than an ordering temperature, and can have the wrong sign where couplings compete.", "A coupling's neighbours are the number of such pairs that an atom of its first site has, on average.", "An element's sites are numbered as they come in the structure.", "The values leave out spin–orbit coupling.", "The remaining notes are on the crystal's structure and ground state.", "The magnetic orders were compared without spin–orbit coupling, which is strong on Ir, and can change which is lowest.", "r²SCAN can give a metal moments that are too large, or that the real one lacks, and can choose the wrong order."], "caution": "Some of these results are doubtful; see the notes after them.", "values": {"curie_temperature_K": 768, "mean_field_temperature_K": 1020, "curie_weiss_temperature_K": 964, "model_keeps_the_order": true, "magnon_bandwidth_meV": 1240, "mean_spins_with_what_they_induce_μB": {"Ni1": 0.88, "Ni2": 0.88, "Ni3": 0.89, "Ir": 0.81, "Pt": 0.27}, "chief_couplings": [{"pair": "Ni1–Ni3", "distance_Å": 2.54, "neighbours": 8, "J_meV": 18.2}, {"pair": "Ni3–Ir", "distance_Å": 2.54, "neighbours": 2, "J_meV": 30.0}, {"pair": "Ni1–Ir", "distance_Å": 2.55, "neighbours": 4, "J_meV": 26.1}, {"pair": "Ni2–Pt", "distance_Å": 2.55, "neighbours": 4, "J_meV": 10.4}, {"pair": "Ni3–Ni3", "distance_Å": 2.55, "neighbours": 4, "J_meV": 18.0}, {"pair": "Ni2–Ni3", "distance_Å": 2.57, "neighbours": 8, "J_meV": 21.2}, {"pair": "Ni3–Pt", "distance_Å": 2.57, "neighbours": 2, "J_meV": 10.4}]}, "structure": {"cell": {"a": 3.611, "c": 7.222}, "sites": [["Ni", "1a", 0, 0, 0], ["Ni", "1b", 0, 0, 0.5], ["Ni", "4i", 0, 0.5, 0.2465], ["Ir", "1c", 0.5, 0.5, 0], ["Pt", "1d", 0.5, 0.5, 0.5]], "relaxed_in": "r²SCAN", "starting_structure": "a calculated one from the Alexandria database"}, "ground_state": {"method": "r²SCAN", "program": "dft", "energy_above_hull_meV_per_atom": 21, "magnetic_order": "ferromagnetic"}, "notes_on_the_results": {"notes": ["In this calculation it is a metal.", "All of one atom's couplings add up to: Ni1 +261, Ni2 +234, Ni3 +242, Ir +378, Pt +124 meV. The model fades them out between 12 and 24 Å, and each sum is of the faded ones, though the chief couplings are given whole.", "In the model this order is stable against every small turn, so no spiral, canting or other order lies lower.", "Moments this small change their size as they turn, which the model leaves out, so the temperatures may be wrong by a factor of two or more. Couplings that oppose this order cancel 37% of those that favour it. The Monte Carlo's figure is sensitive to errors in that share.", "The magnons are from linear spin-wave theory without anisotropy, and the stiffness D of ħω = Dq² is 484 meV Å², the geometric mean of three principal values that run from 370 to 550. That is an exchange stiffness A of 13 pJ/m. But the long waves depend too much on distant couplings for that to be given as a value. The higher magnons would be broadened by the electrons' spin flips. The model holds these small moments at a fixed size, so its magnons may be far off.", "The response is on a k-mesh of 1,000 points, with a smearing of 0.1 eV.", "A metal's distant couplings converge slowly. In our test on 142 metals of up to 16 atoms, by the force theorem, a k-mesh 1.5 times as fine, with the couplings faded out by 36 Å, changed the mean-field temperature by a median 1%. It changed those stiffnesses and magnon speeds that we would give as values by a median 3%, and one in ten by over 14%, and it reversed the order's stability against small turns in 9 of the metals."]}, "run_times": {"this_property": ["r²SCAN single point (8 atoms, 144 k-points, spin-polarised, light settings): 11 s on 4 vCPUs (Intel Xeon).", "r²SCAN single point with exchange couplings (8 atoms, 1,000 k-points, spin-polarised): 17 min on 8 vCPUs (Intel Xeon).", "UppASD, classical Heisenberg Monte Carlo temperature scan with the model's ground state and spin waves (8 spins and 19,680 couplings per cell, supercells of some thousands of spins): 21 min on 4 vCPUs (AMD EPYC).", "Together these used 3.7 vCPU-hours."]}}